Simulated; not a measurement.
{"formula": "U3ZrSb5", "space_group": "P6_3/mcm", "property": "altermagnetism and spin splitting", "method": {"name": "r²SCAN+rVV10", "program": "dft", "known_error": "Its classing of a given order agreed with a second analysis for all 137 antiferromagnets in our tests, so it is as sure as the calculated order and structure."}, "notes": ["The values leave out spin–orbit coupling.", "The remaining notes are on the crystal's structure and ground state.", "A partly filled 5f shell has several states in r²SCAN, and a calculation can end in one that is up to 0.1 eV per atom above the lowest, with another gap and another ranking of the magnetic orders. In our tests, r²SCAN's volumes for metals with moments on uranium ran from 4% too small to 7% too large.", "The moments on uranium are the spins alone, without the orbital moment, which opposes the spin and is usually as large or larger. The real moments on uranium, and their order, may be quite different, and in many such metals they vanish.", "DFT can miss strong correlation in the 5f bands of uranium, so the real states at the Fermi level may be quite different.", "r²SCAN+rVV10 can give a metal moments that are too large, or that the real one lacks, and can choose the wrong order."], "caution": "The crystal's structure or ground state is in some doubt; see the notes after the results.", "values": {"is_altermagnet": false, "largest_spin_moment_within_a_sphere_μB": 2.55, "best_other_order_less_best_altermagnet_meV_per_magnetic_atom": -27}, "structure": {"cell": {"a": 9.331, "c": 6.21}, "sites": [["U", "6g", 0.3868, 0, 0.25], ["Zr", "2b", 0, 0, 0], ["Sb", "4d", "1/3", "2/3", 0], ["Sb", "6g", 0.7309, 0, 0.25]], "relaxed_in": "r²SCAN+rVV10", "starting_structure": "a calculated one from the Materials Project"}, "ground_state": {"method": "r²SCAN+rVV10", "program": "dft", "energy_above_hull_meV_per_atom": 0, "magnetic_order": "antiferromagnetic", "kind_of_order_is_decided_in_this_method": false}, "notes_on_the_results": {"notes": ["In the calculated order, spins are parallel out to 3.76 Å, and opposed in 1/3 of the U–U pairs at 4.76 Å and in 1/3 at 5.01 Å. The real crystal's pattern can be another.", "It isn't an altermagnet, since a translation takes one spin's atoms to the other's, which makes the two spins' bands the same at every k-point. Of the orders that were searched, the best altermagnet lies 27 meV per U higher. That compares the best order of each sort on the structure and k-points of the search's rougher runs, and so leaves out what each gains by relaxing.", "The remaining notes are on the crystal's structure and ground state.", "The magnetic order is undecided, since the lowest states are too close to rank with confidence.", "In its magnetic order, a distortion shifts atoms by up to 0.01 Å, which is averaged out in the structure that is given."]}}